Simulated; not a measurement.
{"formula": "Mg2WMoO6", "space_group": "P1", "property": "band gap", "method": {"name": "HSE06, without phonons or spin–orbit coupling", "program": "dft", "known_error": "In our one test on a magnet of a 4d or 5d metal HSE06's gap was about 2 eV wider than the measured one, and in 44 magnetic insulators of 3d metals it missed by 0.7 eV on average."}, "notes": ["Whether the gap is direct is judged in the zone of the magnetic cell, which is twice as large as the crystal's primitive cell and folds its bands.", "Spin–orbit coupling, which is left out, may change this gap.", "An atomic sphere holds only a third to three quarters of a 4d or 5d ion's spin.", "The remaining notes are on the crystal's structure and ground state.", "The gap in r²SCAN+U may be too narrow, but a U on Mo or W can also open a gap in a crystal that is really a metal.", "The magnetic orders were compared without spin–orbit coupling, which is strong on W, and can change which is lowest.", "r²SCAN+U can choose the wrong magnetic order, or give one to a crystal that really has none.", "With a U, an order of the d orbitals can distort a crystal far more than it really does."], "caution": "Some of these results are doubtful; see the notes after them.", "values": {"band_gap_eV": 1.52, "gap_type": "indirect", "least_direct_gap_eV": 1.55, "band_gap_with_spin_orbit_eV": null, "sizes_of_the_largest_moments_within_atomic_spheres_μB": {"Mo": 1.68, "W": 0.41}}, "structure": {"cell": {"a": 5.17, "b": 5.216, "c": 5.543, "alpha": 62.27, "beta": 63.04, "gamma": 60.61}, "sites": [["Mg", "1a", 0, 0, 0], ["Mg", "1a", 0.4969, 0.5103, 0.5023], ["W", "1a", 0.2894, 0.3057, 0.1165], ["Mo", "1a", 0.7893, 0.8025, 0.6197], ["O", "1a", 0.0829, 0.3977, 0.8455], ["O", "1a", 0.1894, 0.9181, 0.3247], ["O", "1a", 0.3827, 0.69, 0.8361], ["O", "1a", 0.5445, 0.2054, 0.3306], ["O", "1a", 0.6737, 0.104, 0.8343], ["O", "1a", 0.9032, 0.5827, 0.3191]], "relaxed_in": "r²SCAN+U (U = 3 eV on W and 2.7 eV on Mo)", "starting_structure": "a calculated one from the Materials Project"}, "ground_state": {"method": "r²SCAN+U", "program": "dft", "energy_above_hull_meV_per_atom": 59, "band_gap_eV": 1.66, "band_gap_with_spin_orbit_eV": 1.6, "magnetic_order": "antiferromagnetic"}, "notes_on_the_results": {"notes": ["HSE06 can hold up moments and open a false gap in a compound of a 4d or 5d metal that is really a metal, as many ruthenates and molybdates are.", "HSE06 with spin–orbit coupling isn't set up here for magnets. The change that the coupling makes in r²SCAN+U would leave a gap of 1.46 eV, but what it does to this partly filled shell there needn't hold in HSE06.", "The remaining notes are on the crystal's structure and ground state.", "The crystal's relaxation began in space group R3 with 10 atoms in the primitive cell, and didn't keep that symmetry.", "An estimate puts this formula's other structure higher. It rests on a stored DFT result in the DFT code's r²SCAN+U+rVV10, shifted by a fit to the scale of the DFT code's r²SCAN+U. Only the shift depends on a structure that a learned potential relaxed.", "The lowest calculated mixture of competing phases rests on the fitted energy of W, with which that metal's compounds are usually off by 0.1 eV for each of its atoms, and seldom by over 0.3. Alloys and other metal-rich compounds of W are left out in r²SCAN+U, and one of them might lower the mixture."]}, "run_times": {"this_property": ["HSE06 single point, 2 runs (20 atoms, 32 k-points, spin-polarised): 58 to 61 s each on 16 vCPUs (AMD EPYC).", "PBEsol+U single point, 2 runs (20 atoms, 18 k-points, spin-polarised): 12 to 15 s each on 4 vCPUs (AMD EPYC).", "PBEsol+U search for the lowest filling of the orbitals (20 atoms, 18 k-points, spin-polarised, light settings): 70 s on 4 vCPUs (AMD EPYC).", "Together these used 38 vCPU-minutes."]}}